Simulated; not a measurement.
{"formula": "EuSnP", "space_group": "P4/nmm", "property": "optical response and colour of a metal", "method": {"name": "r²SCAN+rVV10", "program": "dft", "known_error": "In our tests on 21 metals, its reflectance near 633 nm missed the measured one by 4 percentage points in the median, but by 19 to 28 in copper, TiN and AuAl₂, and in an earlier test by 38 in VN."}, "notes": ["The spectrum is that of independent particles, without local fields or spin–orbit coupling. The free electrons' damping isn't calculated, but taken as 0.1 eV. The transitions between bands are smeared by 0.1 eV, and their lifetimes, which would smooth peaks and dips, are left out.", "A reflectance is a flat surface's at normal incidence, and the colour is that of its mirror reflection in daylight. They and ε are means over polarisations. The film is free-standing and has that mean ε, and the sunlight is AM1.5G. The sphere is far smaller than the wavelength, and a value for a range is a mean over photon energy.", "These are the figures of the magnetic order that is given, and can change much with that order. The plasma energy and colour can be far off if the moments are false. r²SCAN+rVV10 misplaces the f levels of Eu, so the transitions from or to them are unreliable.", "The lowest plasmon is taken as the first energy at which ε₁ rises through zero with an ε₂ under 2, or under 5 if that zero is sharp. The strongest peak of energy loss can lie far higher. Over 8 eV ε₁ often grazes zero, so the plasmon can be many eV wide, and another zero could have counted. Its energy hasn't been tested against measurement.", "The remaining notes are on the crystal's structure and ground state.", "r²SCAN puts Eu's filled 4f levels too high, which narrows the gap of a compound of divalent Eu or closes it, and its volume can be 5% too small. It also binds trivalent Eu too weakly, by about 0.6 eV for each Eu atom beyond its usual error, in our test against measurement."], "caution": "The crystal's structure or ground state is in some doubt; see the notes after the results.", "values": {"unscreened_plasma_energy_of_free_electrons_eV": 4.04, "least_unscreened_plasma_energy_over_polarisations_eV": 2.27, "polarisation_of_plasmon_and_onset": "across c", "lowest_plasmon_eV": 13.41, "interband_onset_eV": null, "reflectance_percent": {"450 nm": 37, "550 nm": 38, "633 nm": 42, "650 nm": 44}, "permittivity_at_633_nm": {"ε1": 3.4, "ε2": 7.8}, "interband_ε2": {"0.5 eV": 30, "0.75 eV": 31, "1 eV": 20, "1.25 eV": 13, "1.5 eV": 7.6, "2 eV": 7.7, "3 eV": 9.1, "5 eV": 11}, "colour_CIELAB": {"L*": 69, "a*": 2, "b*": 2, "C*": 3}, "sunlight_absorbed_by_an_opaque_piece_percent": 49, "daylight_through_a_10_nm_film_percent": 44, "width_of_hyperbolic_range_eV": 0.24, "absorption_of_a_small_sphere_in_water_um2_per_um3": {"400 to 700 nm": 23, "700 to 1350 nm": 7.7}, "mean_interband_ε2_from_800_to_2500_nm": 20}, "structure": {"origin_choice": 2, "cell": {"a": 4.246, "c": 8.662}, "sites": [["Eu", "2c", 0.25, 0.25, 0.1695], ["Sn", "2c", 0.25, 0.25, 0.5481], ["P", "2c", 0.25, 0.25, 0.8352]], "relaxed_in": "r²SCAN+rVV10", "starting_structure": "a measured one from the Crystallography Open Database"}, "ground_state": {"method": "r²SCAN+rVV10", "program": "dft", "energy_above_hull_meV_per_atom": 0, "magnetic_order": "ferromagnetic"}, "notes_on_the_results": {"notes": ["The free electrons' plasma energy is 4.04 eV (4.7 across c and 2.3 along c). The plasmon is given for light polarised across c, where the crystal conducts best. That polarisation's ε₁ first rises through zero at 2.25 eV, but with an ε₂ of 6.9 that is too damped to count as a plasmon. The lowest zero that is sharp, or has little loss, is the plasmon at 13.41 eV.", "Up to 8 eV, the mean ε₂ of the transitions between bands has a local peak of 12 at 4.8 eV. For light polarised across c, the ε₂ of the transitions between bands is already over 1 at 0.3 eV, the lowest energy that is looked at, so no onset is given. A clear window, in which it stays under 1 just above the plasmon, is looked for only where the plasmon lies under 5 eV.", "At 633 nm, by axis, ε is −2.0 + 6.5i across c and 14 + 10i along c. Depending on the polarisation, it reflects 43% across c and 40% along c, a contrast of 3 points.", "The absorption of a small sphere of it in water has no strong, clear peak between 0.5 and 5 eV. The sphere's plasmon needs ε₁ near −3.5 and a small ε₂.", "From 1.37 eV to 1.61 eV the crystal is hyperbolic: ε₁ is negative for one polarisation and positive for another, and in both larger in size than ε₂. The loss matters least at 1.42 eV, where ε is −13 + 10i across c and 9.3 + 7.1i along c. Its lower end is set by the positive ε₁, and just beyond it ε is 8.2 + 8.4i along c. Its upper end is set by the negative ε₁, and just beyond it ε is −7.6 + 7.7i across c.", "The remaining notes are on the crystal's structure and ground state.", "Spin–orbit coupling takes the ground state's density of states at the Fermi level from 0.58 to 0.77 per eV per atom. So large a change may come from a sharp peak, and is then unreliable.", "r²SCAN+rVV10 can choose the wrong magnetic order in a metal."]}, "run_times": {"this_property": ["r²SCAN+rVV10 single point with independent-particle optics (6 atoms, 512 k-points, 68 empty bands, spin-polarised): 16 min on 4 vCPUs (AMD EPYC)."]}}